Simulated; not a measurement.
{"formula": "Ti4Cr2Al3C3", "space_group": "C2/c", "property": "magnetic ground state among collinear orders", "method": {"name": "r²SCAN", "program": "dft", "known_error": "On metals of V to Ni other than oxides and halides in our tests, it told rightly whether a magnet has a net moment or is an antiferromagnet in 82 of 96, made strong magnets' net moments 14% too large on average, and gave moments to 13 of 22 that have no magnetic order. Its competing phases and elements may have used any of our builds. Put on one zero, their energies agreed within 0.13 meV per atom in nine of ten, but about one magnetic run in fifty ended in another state."}, "notes": ["The moments are spins alone, and a site's is that within a sphere whose radius is about 0.4 of its atom's shortest bond.", "A label such as Al2 counts that element's sites, in the structure's order.", "r²SCAN puts the magnetic metals Cr, Fe and Co too low in energy beside many of their compounds, so one that has been made can seem unstable, most of all where that element is among its competing phases.", "Plain r²SCAN's moments in the antiferromagnetic metals that we tested were about right where the measured ones are large, but 1 to 2 μB too high where those are about 2 μB or less. Plain r²SCAN also gives moments, small or large, to many metals that have no magnetic order."], "caution": "Some of these results are doubtful; see the notes after them.", "structure": {"cell": {"a": 8.919, "b": 5.179, "c": 13.613, "beta": 102.63}, "sites": [["Ti", "8f", 0.1132, 0.0816, 0.0882], ["Ti", "8f", 0.2203, 0.083, 0.4117], ["Cr", "8f", 0.0569, 0.4172, 0.9199], ["Al", "4e", 0, 0.8879, 0.25], ["Al", "8f", 0.154, 0.4279, 0.2496], ["C", "4c", 0.25, 0.25, 0], ["C", "8f", 0.0816, 0.2543, 0.4997]], "relaxed_in": "r²SCAN", "starting_structure": "a calculated one from the Open Quantum Materials Database"}, "values": {"magnetic_order": "antiferromagnetic", "kind_of_order_is_decided_in_this_method": true, "net_moment_μB_per_formula_unit": 0.0, "site_moments_μB": {"Cr": [1.29, -1.29], "Al2": [0.03, -0.03], "C2": [0.06, -0.06]}, "list_of_orders": [{"order": "the ground state's order (spins opposed in none of the Cr–Cr pairs at 2.72 Å, all at 4.03 Å and none at 4.52 Å)", "energy_meV_per_magnetic_atom": -49}, {"order": "spins opposed in all of the Cr–Cr pairs at 2.72 Å, all at 4.03 Å and none at 4.52 Å", "energy_meV_per_magnetic_atom": -36}, {"order": "spins opposed in none of the Cr–Cr pairs at 2.72 Å, half at 4.03 Å and none at 4.52 Å", "energy_meV_per_magnetic_atom": -24}, {"order": "spins opposed in none of the Cr–Cr pairs at 2.72 Å, all at 4.03 Å and all at 4.52 Å", "energy_meV_per_magnetic_atom": -16.9}, {"order": "parallel spins (0.9 μB on Cr)", "energy_meV_per_magnetic_atom": 0}]}, "ground_state": {"method": "r²SCAN", "program": "dft", "energy_above_hull_meV_per_atom": 109}, "notes_on_the_results": {"notes": ["By their coarse meshes of k-points, the list's energies can be several meV off.", "Spins are parallel out to 2.74 Å, and opposed in all of the Cr–Cr pairs at 4.04 Å and in none at 4.52 Å. The spins form (100) layers 1.0 to 3.4 Å apart, two up and two down.", "This is the lowest state found from 17 collinear starts. The list's distances and energies, per Cr, are from rougher runs with fewer k-points, on the structure relaxed from parallel spins. With the two compared states relaxed and with the full k-points, this state lies 51 meV per Cr below parallel spins. The list leaves out further states, from −13.1 up."]}}